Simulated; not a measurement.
{"formula": "AgBi2F12", "space_group": "P-1", "property": "band gap", "method": {"name": "HSE06, without phonons or spin–orbit coupling, but for the values that name the coupling", "program": "dft", "known_error": "We have no test on such magnets, and in our tests on 44 magnetic insulators of 3d metals HSE06 missed the measured gap by 0.7 eV on average."}, "notes": ["Whether the gap is direct is judged in the zone of the magnetic cell, which is twice as large as the crystal's primitive cell and folds its bands.", "That is with the moments along c, and is only an estimate, since a magnet's band edges may be other states in the two methods.", "The remaining notes are on the crystal's structure and ground state.", "r²SCAN+rVV10 can choose the wrong magnetic order, or give one to a crystal that really has none."], "structure": {"cell": {"a": 5.022, "b": 5.487, "c": 8.683, "alpha": 76.92, "beta": 89.77, "gamma": 66.97}, "sites": [["Ag", "1a", 0, 0, 0], ["Bi", "2i", 0.2297, 0.5286, 0.719], ["F", "2i", 0.1843, 0.2378, 0.2784], ["F", "2i", 0.1663, 0.2659, 0.6169], ["F", "2i", 0.1941, 0.2817, 0.9347], ["F", "2i", 0.2968, 0.7497, 0.8711], ["F", "2i", 0.3142, 0.7602, 0.5342], ["F", "2i", 0.3459, 0.7023, 0.2204]], "relaxed_in": "r²SCAN+rVV10", "starting_structure": "a measured one from the Crystallography Open Database"}, "values": {"band_gap_eV": 2.86, "gap_type": "indirect", "least_direct_gap_eV": 2.93, "band_gap_with_spin_orbit_eV": 2.85, "sizes_of_the_largest_moments_within_atomic_spheres_μB": {"Ag": 0.66}}, "ground_state": {"method": "r²SCAN+rVV10", "program": "dft", "energy_above_hull_meV_per_atom": 0, "band_gap_eV": 1.07, "band_gap_with_spin_orbit_eV": 1.06, "magnetic_order": "antiferromagnetic"}, "notes_on_the_results": {"notes": ["The gap with spin–orbit coupling is HSE06's, less the 0.01 eV that the coupling takes from the gap in r²SCAN+rVV10 on this structure.", "The remaining notes are on the crystal's structure and ground state.", "Its volume ends 6% smaller than in the measured structure from which it began. The calculation leaves out thermal and zero-point expansion."]}, "run_times": {"this_property": ["HSE06 single point with band energies (30 atoms, 18 k-points, bands at 3 k-points, spin-polarised): 5.1 min on 16 vCPUs (AMD EPYC)."]}}